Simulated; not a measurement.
{"formula": "MgAl2O4", "space_group": "Fd-3m", "property": "point defect", "of": {"defect": "Sc on Mg's site"}, "method": {"name": "HSE06 supercell at one k-point, with the atoms relaxed from where r²SCAN left them after a search in PBEsol, and corrected for its size, with r²SCAN's changes of energy in a larger supercell of 182 atoms", "program": "VASP 6.6.1, with our DFT code for the band gap and the permittivities, and pydefect 0.10.1 for the correction", "known_error": "Twenty donors' levels were 0.13 eV from measured ones on average, but the eight deeper than 0.1 eV were 0.3 off and the worst 1.2; those tests had no larger supercell and no relaxation in the hybrid."}, "notes": ["Charges from +1 to −1 were calculated, in a supercell of 84 atoms whose images lie 9.9 Å apart. There, at one mean-value k-point, away from Γ, VASP relaxed eight defect structures with PBEsol, and then, with r²SCAN, the best at each charge that the defect held. A relaxation stops, often at its first step in the second functional, once it is predicted to gain under 4 meV more in the first or 8 meV in the second, and that gain is counted. One that runs out of steps may have up to 50 meV left. The size correction (after Kumagai and Oba) uses a static permittivity of 7.9.", "Where Sc has a partly filled d or f shell, its levels are less sure, since its starting structures and spins are r²SCAN's, and a hybrid too can misplace such a shell.", "Only the nearest neighbours are listed, so longer bonds may be left out.", "The remaining notes are on the crystal's structure and ground state.", "The gap in r²SCAN is typically 20 to 30% too narrow, by our tests."], "caution": "Some of these results are doubtful; see the notes after them.", "structure": {"origin_choice": 2, "cell": {"a": 8.085}, "sites": [["Mg", "8a", 0.125, 0.125, 0.125], ["Al", "16d", 0.5, 0.5, 0.5], ["O", "32e", 0.2636, 0.2636, 0.2636]], "relaxed_in": "r²SCAN", "starting_structure": "a measured one from the Crystallography Open Database"}, "values": {"host_band_gap_eV": 7.18, "stable_charges": [1, 0], "further_charges_may_be_stable": true, "transition_levels": [{"charges": "+1/0", "above_valence_band_eV": null, "below_conduction_band_eV": null}]}, "ground_state": {"method": "r²SCAN", "program": "our DFT code", "energy_above_hull_meV_per_atom": 0, "magnetic_order": "none"}, "notes_on_the_results": {"notes": ["VASP then relaxed the perfect cell and four of the defect's structures in HSE06, on the same lattice. The perfect cell's atoms hardly moved. The valence-band top is the perfect cell's highest level, moved by r²SCAN's step from its k-point to the true top, and the gap of 7.2 eV is HSE06's by our DFT code.", "With r²SCAN, VASP also relaxed the states that are stable or nearly so in a larger supercell, of 182 atoms whose images lie 12.8 Å apart, and corrected them likewise. That changed their energies by +0.01 eV at +1 and −0.02 eV at 0. HSE06 wasn't run in that cell, and its energies at those charges are given the same changes.", "As the Fermi level rises through the gap, the defect's charge goes from +1 to 0. (+1/0) isn't settled: at a charge of 0, the study in r²SCAN, with self-interaction taken out, traps its electron, and the hybrid binds it less than that study does, and by under 0.6 eV if at all, starting from a structure from that study. It isn't known whether the defect can turn negative.", "Counting from the valence-band top, the study from r²SCAN's energies, in the same gap, has (+1/0) at 5.31 eV. That study's energy at a charge of 0 isn't plain r²SCAN's, whose self-interaction tends to spread a carrier. The trapped electron's energy is taken from its orbital, as calculated in the same structure without that carrier. Not all of that study's levels are settled.", "At a charge of +1, it has 4 O at 1.96 Å, where Mg had 4 O at 1.94 Å.", "The defect's own relaxation in HSE06 gained 0.01 eV at +1 and 0.02 eV at −1. With self-interaction taken out, the study in r²SCAN traps an electron 1.86 eV from the conduction-band bottom, at a charge of 0. Methods can differ by half an eV or more on such a carrier, even on one structure.", "These further numbers aren't settled. A state at a charge of 0 isn't counted, since a carrier is bound less than in r²SCAN with its self-interaction taken out. If it is counted, then by HSE06's own states, at +1, 0 and −1, (+1/0) lies 0.36 eV below the conduction-band bottom.", "No starting structure put a second electron into the first one's distortion, so a state with two may lie lower than any here, which would deepen its level or add one.", "HSE06 often makes so wide a gap too narrow, by a few tenths of an eV or, in the widest, by over 2 eV, so levels may lie further from one edge or both than is given, and one just inside the true gap may be missed."]}, "run_times": {"this_property": ["Our DFT code, r²SCAN single point (14 atoms, 4×4×4 k-mesh): 5 s on 4 vCPUs (AMD EPYC).", "Our DFT code, HSE06 single point with band energies (14 atoms, 4×4×4 k-mesh, bands at 1 k-point): 14 s on 16 vCPUs (AMD EPYC).", "Our DFT code, r²SCAN single point with band energies (14 atoms, 5×5×5 k-mesh, bands at 4 k-points): 4 s on 4 vCPUs (AMD EPYC).", "Our DFT code, r²SCAN DFPT Γ-point phonons, permittivity and Born charges with their ground state (14 atoms, 4×4×4 k-mesh, 4×4×4 k-mesh for the density and further k-points of its own for the field's response): 30 s on 4 vCPUs (AMD EPYC).", "pydefect, finite-size charge corrections, 17 runs: 2 to 5 s each on 4 vCPUs (AMD EPYC), summing to 49 s.", "Its runs, timed or not, include those on the perfect crystal, and the semilocal search for the defect's structures."]}}